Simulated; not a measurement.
{"formula": "CaZr(BO3)2", "space_group": "R-3", "property": "dielectric response", "method": {"name": "r²SCAN perturbation theory, at 0 K", "program": "dft", "known_error": "In our tests against measurements, in r²SCAN, electronic permittivities under 5, in transition metals' compounds, were typically 10% off (4 crystals), and static ones under 20 were 4% off (85, mostly measured at room temperature)."}, "notes": ["The indices and the reflectance, at normal incidence, hold well below the gap and above the vibrations, and the polarisability is by Clausius and Mossotti's relation. A single permittivity is a mean over directions, and the single index and the reflectance follow from the mean electronic permittivity. The principal indices are listed lowest first, and the birefringence is their spread.", "Tensors have x along a and y in the plane of a and b, and a Born tensor is that of the atom at its site's listed position, with a row for each direction of the field.", "The listed frequencies are harmonic, at Γ and transverse, with each degenerate set given once. Stability away from Γ wasn't calculated.", "The remaining notes are on the crystal's structure and ground state.", "The gap in r²SCAN is typically 20 to 30% too narrow, by our tests."], "structure": {"cell": {"a": 4.938, "c": 16.123}, "sites": [["Ca", "3a", 0, 0, 0], ["Zr", "3b", 0, 0, 0.5], ["B", "6c", 0, 0, 0.2436], ["O", "18f", 0.0331, 0.2937, 0.2441]], "relaxed_in": "r²SCAN", "starting_structure": "a calculated one, made by putting other elements into a structure from the Materials Project or the Crystallography Open Database and relaxing it with the learned potential PET-OMat"}, "values": {"static_permittivity": 11.5, "electronic_permittivity": 3.29, "ionic_permittivity": 8.17, "refractive_index": 1.81, "principal_refractive_indices": [1.723, 1.858, 1.858], "birefringence": 0.135, "reflectance_below_the_gap": 0.084, "electronic_polarisability_Å3_per_formula_unit": 11.7, "static_permittivity_tensor": [[12.5, 0, 0], [0, 12.5, 0], [0, 0, 9.41]], "electronic_permittivity_tensor": [[3.45, 0, 0], [0, 3.45, 0], [0, 0, 2.97]], "born_charges_e": [{"site": "Ca", "mean": 2.57, "tensor": [[2.43, -0.06, 0], [0.06, 2.43, 0], [0, 0, 2.86]]}, {"site": "Zr", "mean": 5.13, "tensor": [[5.42, -0.49, 0], [0.49, 5.42, 0], [0, 0, 4.56]]}, {"site": "B", "mean": 2.38, "tensor": [[3.19, 0.39, 0], [-0.39, 3.19, 0], [0, 0, 0.75]]}, {"site": "O", "mean": -2.08, "tensor": [[-1.67, 0.09, 0.31], [0.17, -3.08, 0.66], [0.35, 0.44, -1.49]]}], "infrared_active_frequencies_cm-1": [157, 176, 227, 275, 315, 362, 617, 712, 953, 1215], "permittivity_that_each_adds": [1.29, 1.17, 0.99, 0.26, 2.95, 0.55, 0.15, 0.15, 0.01, 0.64], "other_optical_frequencies_cm-1": [205, 260, 384, 441, 632, 740, 971, 1238], "highest_polar_longitudinal_frequency_cm-1": 1392}, "ground_state": {"method": "r²SCAN", "program": "dft", "energy_above_hull_meV_per_atom": 9, "magnetic_order": "none"}, "notes_on_the_results": {"notes": ["Of the 8.17 that the ions add to the mean permittivity, 2.95 comes from the vibration at 315 cm⁻¹ (kinetic energy 68% O and 21% Zr), 1.29 from that at 157 cm⁻¹ (48% O, 35% Ca and 15% Zr) and 1.17 from that at 176 cm⁻¹ (67% O and 26% Ca). The polar vibrations' mean frequency, weighted by what each adds and taken over inverse squares, is 235 cm⁻¹.", "The lowest optical vibration's kinetic energy is 48% O, 35% Ca and 15% Zr, and the highest one's 75% B and 25% O.", "The structure's symmetry forbids piezoelectricity."]}, "run_times": {"this_property": ["r²SCAN DFPT Γ-point phonons, permittivity and Born charges with their ground state (10 atoms, 98 k-points, further k-points of its own for the field's response): 14 s on 16 vCPUs (AMD EPYC)."]}}